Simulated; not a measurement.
{"formula": "Ca2MoO4", "space_group": "Pbca", "property": "band gap and magnetic moments under pressure", "method": {"name": "r²SCAN+U (U = 2.7 eV on Mo), from cells of slightly less and more volume with the shape and atoms relaxed, at 0 K", "program": "dft", "known_error": "In our tests of r²SCAN on nine mostly stiff crystals without moments, the gap's dE/d ln V was on average 1.0 eV from the measured one and its dE/dP 7 meV per GPa, though a soft crystal's error per GPa can be many times that, and those tests say nothing of a magnet's slopes."}, "notes": ["The remaining notes are on the crystal's structure and ground state.", "The gap in r²SCAN+U may be too narrow, but a U on Mo or W can also open a gap in a crystal that is really a metal.", "r²SCAN+U can choose the wrong magnetic order, or give one to a crystal that really has none."], "caution": "Some of these results are doubtful; see the notes after them.", "structure": {"cell": {"a": 5.575, "b": 5.692, "c": 11.647}, "sites": [["Ca", "8c", 0.0089, 0.0553, 0.35], ["Mo", "4a", 0, 0, 0], ["O", "8c", 0.0875, 0.0356, 0.8334], ["O", "8c", 0.1971, 0.2103, 0.5333]], "relaxed_in": "r²SCAN+U (U = 2.7 eV on Mo)", "starting_structure": "a calculated one from the Alexandria database"}, "values": {"gap_slope_with_pressure_meV_per_GPa": -6.3, "gap_slope_with_log_volume_eV": 0.9, "least_direct_gap_slope_with_log_volume_eV": 0.69, "log_moment_slope_with_log_volume": 0.33, "hydrostatic_bulk_modulus_GPa": 142}, "ground_state": {"method": "r²SCAN+U", "program": "dft", "energy_above_hull_meV_per_atom": 22, "band_gap_eV": 1.58, "magnetic_order": "antiferromagnetic"}, "notes_on_the_results": {"notes": ["With 2% less and more volume (steps of 0.02 in ln V), and the shape and atoms relaxed, in the same magnetic order, the pressure changes by +2.97 and −2.72 GPa, which is a bulk modulus of 142 GPa. Each 1% of volume changes a by 0.35%, b by 0.29% and c by 0.36%.", "The r²SCAN+U gap changes by −18 meV when squeezed and by +18 meV when stretched, so dE/d ln V is 0.90 eV and dE/dP is −6.3 meV per GPa.", "The least direct gap changes by −14 meV when squeezed and by +14 meV when stretched, so its dE/d ln V is 0.69 eV and its dE/dP is −4.9 meV per GPa.", "The integral of the spin density's size, which is 0.28 μB per atom, changes by −0.65% when squeezed and by +0.65% when stretched, so d ln m/d ln V is 0.33.", "A slope of under 1 eV in the volume is within the method's error, so even its sign is unsure."]}, "run_times": {"this_property": ["r²SCAN+U relaxation in a fixed cell, 6 runs (28 atoms, 100 k-points, spin-polarised): from 48 s (2 steps) to 2.1 min (6 steps) on 16 vCPUs (AMD EPYC), summing to 9.4 min.", "r²SCAN+U single point with band energies, 3 runs (28 atoms, 100 k-points, bands at 35 k-points, spin-polarised): 40 to 49 s each on 16 vCPUs (AMD EPYC), summing to 2.2 min.", "Together these used 3.1 vCPU-hours."]}}